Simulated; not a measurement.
{"formula": "Pr2Co2I", "space_group": "P6_3/mmc", "property": "electric field gradients and quadrupole couplings", "method": {"name": "r²SCAN+rVV10", "program": "our DFT code", "known_error": "In our tests on 74 crystals, none a known magnet or with a U, 83 quadrupole couplings lay typically 10% from the measured ones, but small ones can be far off, and in four salts with nearly degenerate d orbitals Fe's Mössbauer splittings were mostly 1.6 to 3 times too large."}, "notes": ["The gradients are for atoms at rest. Vzz is the tensor's principal value of largest size. A coupling is the size of eQVzz/h, for the isotope's tabulated quadrupole moment Q (Stone, IAEA, INDC(NDS)-0833, 2021).", "Spin–orbit coupling is left out, which can move the gradients at and beside I. In our tests it moved some heavy elements' by next to nothing, and Bi's in Bi₂Se₃ by over half.", "The gradients are those of the magnetic state, whose order, uneven filling of the orbitals or slight distortion can give a site a gradient or an asymmetry that the structure's symmetry forbids. Where it makes a site's atoms differ, the largest is given. An NQR line leaves out the hyperfine field of that order, which would split it.", "In our tests on five metals of lanthanides with 4f in the core, each relaxed in both codes, our DFT code's and VASP's gradients at atoms other than the lanthanide and Pt differed by up to a quarter, and small ones and their asymmetries by more.", "Any hyperfine field from the 4f moments of Pr is left out.", "The remaining notes are on the crystal's structure and ground state.", "Pr is calculated as trivalent, with its 4f electrons held in the core, so their moment and levels are left out. Its PAW file is pslibrary's, regenerated with an added f projector that was set by agreement with VASP.", "The ground state's values with spin–orbit coupling are our DFT code's without it, plus the changes that VASP finds in r²SCAN, since our DFT code can't add it with our PAW files that hold 4f electrons in the core.", "r²SCAN+rVV10 can give a metal moments that are too large, or that the real one lacks, and can choose the wrong order."], "caution": "Some of these results are doubtful; see the notes after them.", "values": {"sites": {"Pr": {"Vzz_1e21_V_per_m2": null}, "Co": {"Vzz_1e21_V_per_m2": 3.61, "asymmetry": 0.0, "isotope": "59Co", "quadrupole_coupling_size_MHz": 36.6, "highest_NQR_line_MHz": 7.85}, "I": {"Vzz_1e21_V_per_m2": 12.8, "asymmetry": 0.0, "Vzz_axis": "along c", "isotope": "127I", "quadrupole_coupling_size_MHz": 212, "highest_NQR_line_MHz": 63.6}}}, "structure": {"cell": {"a": 4.057, "c": 17.661}, "sites": [["Pr", "4e", 0, 0, 0.1072], ["Co", "4f", "1/3", "2/3", 0.5025], ["I", "2c", "1/3", "2/3", 0.25]], "relaxed_in": "r²SCAN+rVV10", "starting_structure": "a calculated one from the Materials Project"}, "ground_state": {"method": "r²SCAN+rVV10", "program": "our DFT code", "energy_above_hull_meV_per_atom": 0, "magnetic_order_without_4f_moments": "ferromagnetic", "kind_of_order_is_decided_in_this_method": false}, "notes_on_the_results": {"notes": ["In 10²¹ V/m², Vzz comes out as −0.94 (asymmetry 0.00) at Pr. That isn't given as a value, since the 4f electrons are frozen as a round shell, which leaves out their own gradient.", "By Löwdin's projections, I's p orbital along the axis of Vzz holds 1.70 electrons, and the two across it 1.80 each on average. These counts move charge from anions to cations, so they compare only between sites with like neighbours, and to about 0.03 electron. In our tests an imbalance of under 0.2 electron followed the gradient poorly.", "At Co, a coarser mesh of k-points may change the gradient by up to a quarter, or by 0.04 × 10²¹ V/m² where it is small.", "The remaining notes are on the crystal's structure and ground state.", "The magnetic order is undecided, since the lowest states are too close to rank with confidence."]}, "run_times": {"this_property": ["Our DFT code, r²SCAN+rVV10 single point with electric field gradients, 2 runs (10 atoms, spin-polarised): 49 s (1,024 k-points) and 2.1 min (2,000 k-points) on 16 vCPUs (AMD EPYC).", "Our DFT code, r²SCAN+rVV10 single point (10 atoms, 432 k-points, spin-polarised): 53 s on 16 vCPUs (AMD EPYC).", "Together these used 62 vCPU-minutes."]}}